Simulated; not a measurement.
{"subject": "A step of wet etching: the Si–C bond of Si(NH₂)₃–CH₂SiH₃, attacked in water by HF, with 3 further water molecules", "context": "The cluster is a free molecule that stands for one site of SiCN, with no lattice to hold it. The etchant is met in dilute HF. Clusters and etchants are crossed systematically, so this needn't be a workable etch, and one step's rate isn't a film's etch rate.", "cluster_smiles": "N[Si:1](N)(N)[CH2:2][SiH3]", "etchant_smiles": "[FH:3]", "numbered_atoms": "1 is the centre, 2 leaves it, and 3 or an atom like it attacks. Protons on N, O, S and halogens are free to move, so the names are of the starting forms.", "total_charge": 0, "method": {"search": "A learned potential (OrbMol-v2), with a correction for the solvent that we fitted to DFT, searched at random for the complexes, intermediates and saddles, with protons passing directly or by way of the other molecules. It kept only paths on which the named etchant breaks the named bond, though a water may bind the centre too, and which leave the cluster's other bonds whole. So an attack by another of the molecules, on another bond or on a capping group may be faster. Most of that search ran on a quicker network that we taught to copy the potential, which then refined the lowest. All structures are closed shells, so no path by way of radicals, or of the solid's own electrons and holes, was searched.", "structures_and_vibrations": "B3LYP-D4 in PySCF, in a C-PCM continuum of water with SMD's radii (but at least 2 Å for metals), then converged the lowest candidates, followed each saddle downhill to both its ends by relaxations in short steps, and gave the vibrations, by differences of its forces. Its basis is def2-SVP on H to F, and def2-TZVP on heavier atoms without the main groups' f functions, with diffuse functions on N, chalcogens and halogens. Every structure, vibration and energy here is from DFT or beyond. ", "energies": "Final energies are single points by PySCF, in the def2-TZVPD basis with density fitting, in SMD's continuum of water at 25 °C, with SMD18's radii for Br and I and at least 2 Å for each metal. Elements past Kr have def2's scalar-relativistic core potentials, and there is no other relativity, no spin–orbit coupling and no counterpoise correction. The second continuum is C-PCM, with 1.2 times the van der Waals radii (1.32 Å for H, and at least 2.4 Å for metals) and no surface tensions. The values in a vacuum are on the same structures. There most ions with two or more negative charges don't bind their last electrons, which only the basis holds in. CCSD(T) is a composite estimate of its basis limit in a vacuum, with ωB97M-V's solvation energy added: Hartree–Fock in quadruple zeta, MP2's correlation extrapolated from triple and quadruple zeta (both by PySCF), and Psi4's DLPNO-CCSD(T) less its local MP2 in triple zeta, with its normal cut-offs, but for a tight one on pairs and looser ones on triples. The bases are jun-cc-pV(n+d)Z for H, B to F and Al to Cl, cc-pwCVnZ for the d block, and aug-cc-pwCVnZ less its highest diffuse shell for the heavier p block, with core potentials from Cu on. The d block's outer cores and the heavier p block's d shells are correlated, and other cores are frozen. On 14 small reactions of ours, the local approximation was 0.014 eV (0.6% of their mean size) from canonical CCSD(T) on average, and at most 0.04 eV (3%), and bound every complex a little too weakly.", "charges_and_bond_orders": "Charges, Wiberg's bond orders (both in intrinsic atomic orbitals) and frontier levels are ωB97M-V's in SMD. Atoms are numbered by their lines in that point's own structure, and angles are in degrees.", "free_energies": "A free energy adds to each method's energy the zero-point and thermal terms of a rigid rotor and harmonic oscillator, with Grimme's free-rotor entropy for soft modes, at 1 mol/L. Each state is the lowest arrangement that was found for it, with no symmetry number or entropy of conformers, so values are for one bond. Changes of conformer and of hydrogen bonds, the moves of protons away from an intermediate's centre or within the reactants' and products' complexes, and a metal's uptake of water are all taken to be fast.", "barriers_and_rates": "The barrier is the largest rise in free energy along the path, from the separate reactants, their complex, or any intermediate that is reached before that rise's top. B3LYP-D4, with estimated thermal terms, judges which minima off the path are so reached. But where such a minimum seemed deep enough to raise the barrier, and its way in lay within about 30 kJ/mol of that top, ωB97M-V at 25 °C settles it for all methods. Every method's barrier is along the path that is lowest by ωB97M-V, which needn't be its own lowest. Rates are Eyring's, with no tunnelling or recrossing. The continuum is that of pure water at 25 °C at every temperature, which is a rough stand-in for a hot or concentrated bath, and its own entropy is counted in the energy. Bringing molecules together costs a gas's entropy here, so a barrier from the separate reactants probably grows too fast with temperature, by roughly 15 kJ/mol in 100 K, and these rates give no reliable activation energy."}, "known_errors": "These calculations missed their check against measurements, in every method. On 31 measured rates of molecules in water, ωB97M-V's barriers are 13 kJ/mol (17%) off on average, which is over a hundredfold in rate. It orders 49 of 53 clearly different pairs of molecules' rates rightly, but its differences are about as far off as the measured ones are large. Against 19 etch rates of Si, Ge and their compounds, each taken as one site's barrier, it's 27 kJ/mol (30%) off, and orders only 16 of 21 clear pairs rightly, so it doesn't predict selectivities. Its 22 activation energies are 30 kJ/mol (51%) too low on average. No molecule tested an oxidation, fluoride's attack on Si, or any bond of Si or Ge but Si–O, and nothing tested HfO₂, ZrO₂, a low-k film or any III–V compound but AlN. In our own tests, three new searches in place of the one, with an earlier and less thorough way of following them up, moved 102 barriers by 4 kJ/mol (6%) on average, 13 of them by over 10, and by at most 26. Converging and vibrating the structures again in a triple-zeta basis on every atom moved 21 smaller cases' barriers by 1.2 kJ/mol (1.4%) on average, and by at most 4. The forces leave out the grid's response. Adding it, on a finer grid, moved 34 structures' free energies by 0.3 kJ/mol on average (0.4% of a typical barrier), and by at most 3.", "separate_reactants": {"about": "The zero of every level is the cluster alone at 1 mol/L, and the etchant together with its waters at 1 mol/L, each in the continuum.", "cluster": {"centre": "Si2", "centre's_charge": 1.68, "centre's_neighbours": [{"atoms": "Si2–C5", "group": "CH₂(Si), which leaves", "length_ang": 1.873, "bond_order": 0.75, "charge": -1.12}, {"atoms": "Si2–N1", "group": "NH₂", "length_ang": 1.722, "bond_order": 0.82, "charge": -1.05, "hydrogen_bonds_accepted": 0, "angle_from_the_leaving_atom": 118}, {"atoms": "Si2–N3", "group": "NH₂", "length_ang": 1.729, "bond_order": 0.81, "charge": -1.05, "hydrogen_bonds_accepted": 0, "angle_from_the_leaving_atom": 106}, {"atoms": "Si2–N4", "group": "NH₂", "length_ang": 1.729, "bond_order": 0.8, "charge": -1.05, "hydrogen_bonds_accepted": 0, "angle_from_the_leaving_atom": 106}], "highest_filled_eV": -9.201, "lowest_empty_eV": 0.917}, "etchant_with_its_waters": {"molecules": "HF + 3 H₂O", "highest_filled_eV": -11.694}}, "mechanism": "associative: the centre takes a new group, and the bond breaks afterwards", "lowest_path_found": [{"point": "the reactants' complex", "molecules": "Si₂CH₁₂N₃⁺ + F⁻ + 3 H₂O", "free_energy_at_25_C_kJ_per_mol": {"ωB97M-V": -3.5, "PBE0-D3(BJ)": -10.7, "r²SCAN-D4": -10.6, "LC-ωPBE-D3(BJ)": -10.3, "ωB97M-V in C-PCM": 5.8}, "energy_without_thermal_terms_by_ωB97M-V_kJ_per_mol": -62.9, "centre": "Si2", "centre's_charge": 1.7, "centre's_neighbours": [{"atoms": "Si2–C5", "group": "CH₂(Si), which leaves", "length_ang": 1.849, "bond_order": 0.81, "charge": -1.12}, {"atoms": "Si2–N1", "group": "NH₂", "length_ang": 1.717, "bond_order": 0.83, "charge": -1.02, "hydrogen_bonds_accepted": 1, "angle_from_the_leaving_atom": 119}, {"atoms": "Si2–N3", "group": "NH₂", "length_ang": 1.691, "bond_order": 0.9, "charge": -1.03, "hydrogen_bonds_accepted": 0, "angle_from_the_leaving_atom": 111}, {"atoms": "Si2–N4", "group": "NH₃", "length_ang": 1.835, "bond_order": 0.58, "charge": -0.81, "hydrogen_bonds_accepted": 0, "angle_from_the_leaving_atom": 105}]}, {"point": "saddle 1", "what": "Between the two ends of its descents, Si2–F7 forms.", "unstable_mode_per_cm": "149i", "that_mode_mostly_changes": ["Si2–F7"], "free_energy_at_25_C_kJ_per_mol": {"ωB97M-V": 8.7, "PBE0-D3(BJ)": 12.0, "r²SCAN-D4": 6.3, "LC-ωPBE-D3(BJ)": 6.1, "ωB97M-V in C-PCM": 30.4}, "energy_without_thermal_terms_by_ωB97M-V_kJ_per_mol": -53.6, "centre": "Si2", "centre's_charge": 1.67, "centre's_neighbours": [{"atoms": "Si2–C5", "group": "CH₂(Si), which leaves", "length_ang": 1.878, "bond_order": 0.78, "charge": -1.11}, {"atoms": "Si2–N1", "group": "NH₂", "length_ang": 1.728, "bond_order": 0.81, "charge": -0.99, "hydrogen_bonds_accepted": 1, "angle_from_the_leaving_atom": 104}, {"atoms": "Si2–N3", "group": "NH₂", "length_ang": 1.695, "bond_order": 0.9, "charge": -1.02, "hydrogen_bonds_accepted": 0, "angle_from_the_leaving_atom": 104}, {"atoms": "Si2–N4", "group": "NH₃", "length_ang": 1.873, "bond_order": 0.53, "charge": -0.76, "hydrogen_bonds_accepted": 0, "angle_from_the_leaving_atom": 99}, {"atoms": "Si2–F7", "group": "F", "length_ang": 2.333, "bond_order": 0.16, "charge": -0.69, "hydrogen_bonds_accepted": 2, "angle_from_the_leaving_atom": 173}], "other_imaginary_modes_counted_as_real_per_cm": ["34i"]}, {"point": "intermediate 1", "what": "an adduct", "molecules": "Si₂CH₁₂N₃F + 3 H₂O", "free_energy_at_25_C_kJ_per_mol": {"ωB97M-V": -42.9, "PBE0-D3(BJ)": -43.1, "r²SCAN-D4": -48.7, "LC-ωPBE-D3(BJ)": -43.4, "ωB97M-V in C-PCM": -32.4}, "energy_without_thermal_terms_by_ωB97M-V_kJ_per_mol": -120.1, "centre": "Si2", "centre's_charge": 1.71, "centre's_neighbours": [{"atoms": "Si2–C5", "group": "CH₂(Si), which leaves", "length_ang": 1.881, "bond_order": 0.75, "charge": -1.11}, {"atoms": "Si2–N1", "group": "NH₃", "length_ang": 2.051, "bond_order": 0.39, "charge": -0.77, "hydrogen_bonds_accepted": 0, "angle_from_the_leaving_atom": 91}, {"atoms": "Si2–N3", "group": "NH₂", "length_ang": 1.756, "bond_order": 0.76, "charge": -0.99, "hydrogen_bonds_accepted": 1, "angle_from_the_leaving_atom": 119}, {"atoms": "Si2–N4", "group": "NH₂", "length_ang": 1.753, "bond_order": 0.76, "charge": -1.0, "hydrogen_bonds_accepted": 1, "angle_from_the_leaving_atom": 120}, {"atoms": "Si2–F7", "group": "F", "length_ang": 1.741, "bond_order": 0.46, "charge": -0.63, "hydrogen_bonds_accepted": 1, "angle_from_the_leaving_atom": 95}]}, {"point": "saddle 2", "what": "Between the two ends of its descents, Si2–O9 forms and H15 moves from O9 to N4.", "unstable_mode_per_cm": "172i", "that_mode_mostly_changes": ["Si2–O9"], "free_energy_at_25_C_kJ_per_mol": {"ωB97M-V": 38.9, "PBE0-D3(BJ)": 39.4, "r²SCAN-D4": 29.0, "LC-ωPBE-D3(BJ)": 36.5, "ωB97M-V in C-PCM": 52.1}, "energy_without_thermal_terms_by_ωB97M-V_kJ_per_mol": -30.6, "centre": "Si2", "centre's_charge": 1.7, "centre's_neighbours": [{"atoms": "Si2–C5", "group": "CH₂(Si), which leaves", "length_ang": 1.884, "bond_order": 0.75, "charge": -1.1}, {"atoms": "Si2–N1", "group": "NH₃", "length_ang": 1.96, "bond_order": 0.47, "charge": -0.76, "hydrogen_bonds_accepted": 0, "angle_from_the_leaving_atom": 94}, {"atoms": "Si2–N3", "group": "NH₂", "length_ang": 1.768, "bond_order": 0.76, "charge": -0.98, "hydrogen_bonds_accepted": 1, "angle_from_the_leaving_atom": 108}, {"atoms": "Si2–N4", "group": "NH₃", "length_ang": 1.915, "bond_order": 0.51, "charge": -0.77, "hydrogen_bonds_accepted": 0, "angle_from_the_leaving_atom": 100}, {"atoms": "Si2–F7", "group": "F", "length_ang": 1.704, "bond_order": 0.51, "charge": -0.63, "hydrogen_bonds_accepted": 0, "angle_from_the_leaving_atom": 100}, {"atoms": "Si2–O9", "group": "OH", "length_ang": 2.633, "bond_order": 0.14, "charge": -1.01, "hydrogen_bonds_accepted": 1, "angle_from_the_leaving_atom": 167}]}, {"point": "intermediate 2", "what": "an adduct", "molecules": "Si₂CH₁₄N₃OF + 2 H₂O", "free_energy_at_25_C_kJ_per_mol": {"ωB97M-V": -42.5, "PBE0-D3(BJ)": -36.8, "r²SCAN-D4": -48.6, "LC-ωPBE-D3(BJ)": -42.8, "ωB97M-V in C-PCM": -32.7}, "energy_without_thermal_terms_by_ωB97M-V_kJ_per_mol": -125.8, "centre": "Si2", "centre's_charge": 1.69, "centre's_neighbours": [{"atoms": "Si2–C5", "group": "CH₂(Si), which leaves", "length_ang": 1.945, "bond_order": 0.69, "charge": -1.09}, {"atoms": "Si2–N1", "group": "NH₂", "length_ang": 1.826, "bond_order": 0.64, "charge": -0.99, "hydrogen_bonds_accepted": 1, "angle_from_the_leaving_atom": 94}, {"atoms": "Si2–N3", "group": "NH₃", "length_ang": 2.005, "bond_order": 0.42, "charge": -0.75, "hydrogen_bonds_accepted": 0, "angle_from_the_leaving_atom": 91}, {"atoms": "Si2–N4", "group": "NH₃", "length_ang": 2.001, "bond_order": 0.42, "charge": -0.74, "hydrogen_bonds_accepted": 0, "angle_from_the_leaving_atom": 90}, {"atoms": "Si2–F7", "group": "F", "length_ang": 1.764, "bond_order": 0.45, "charge": -0.66, "hydrogen_bonds_accepted": 0, "angle_from_the_leaving_atom": 92}, {"atoms": "Si2–O9", "group": "OH", "length_ang": 1.776, "bond_order": 0.56, "charge": -0.91, "hydrogen_bonds_accepted": 1, "angle_from_the_leaving_atom": 179}]}, {"point": "saddle 3", "what": "Between the two ends of its descents, Si2–C5 breaks and H25 moves from O9 to C5.", "unstable_mode_per_cm": "288i", "that_mode_mostly_changes": ["C5–H25", "Si2–C5"], "free_energy_at_25_C_kJ_per_mol": {"ωB97M-V": 71.7, "PBE0-D3(BJ)": 72.0, "r²SCAN-D4": 60.8, "LC-ωPBE-D3(BJ)": 81.0, "ωB97M-V in C-PCM": 79.7}, "energy_without_thermal_terms_by_ωB97M-V_kJ_per_mol": 0.3, "centre": "Si2", "centre's_charge": 1.81, "centre's_neighbours": [{"atoms": "Si2–C5", "group": "CH₂(Si), which leaves", "length_ang": 2.846, "bond_order": 0.15, "charge": -1.21}, {"atoms": "Si2–N1", "group": "NH₂", "length_ang": 1.758, "bond_order": 0.75, "charge": -0.98, "hydrogen_bonds_accepted": 1, "angle_from_the_leaving_atom": 82}, {"atoms": "Si2–N3", "group": "NH₃", "length_ang": 1.948, "bond_order": 0.46, "charge": -0.76, "hydrogen_bonds_accepted": 0, "angle_from_the_leaving_atom": 96}, {"atoms": "Si2–N4", "group": "NH₃", "length_ang": 1.962, "bond_order": 0.44, "charge": -0.76, "hydrogen_bonds_accepted": 0, "angle_from_the_leaving_atom": 85}, {"atoms": "Si2–F7", "group": "F", "length_ang": 1.657, "bond_order": 0.56, "charge": -0.62, "hydrogen_bonds_accepted": 0, "angle_from_the_leaving_atom": 170}, {"atoms": "Si2–O9", "group": "OH", "length_ang": 1.681, "bond_order": 0.69, "charge": -0.97, "hydrogen_bonds_accepted": 0, "angle_from_the_leaving_atom": 71}], "other_changing_bonds": [{"atoms": "C5–H25", "length_ang": 1.904, "bond_order": 0.11}]}, {"point": "the products' complex", "molecules": "SiH₈N₃OF + SiCH₆ + 2 H₂O", "free_energy_at_25_C_kJ_per_mol": {"ωB97M-V": -130.1, "PBE0-D3(BJ)": -122.9, "r²SCAN-D4": -134.7, "LC-ωPBE-D3(BJ)": -127.1, "ωB97M-V in C-PCM": -118.1}, "energy_without_thermal_terms_by_ωB97M-V_kJ_per_mol": -202.3, "centre": "Si2", "centre's_charge": 1.83, "centre's_neighbours": [{"atoms": "Si2–C5", "group": "CH₃(Si), which leaves", "length_ang": 4.966, "bond_order": 0, "charge": -0.88}, {"atoms": "Si2–N1", "group": "NH₂", "length_ang": 1.751, "bond_order": 0.74, "charge": -1.01, "hydrogen_bonds_accepted": 1}, {"atoms": "Si2–N3", "group": "NH₂", "length_ang": 1.743, "bond_order": 0.75, "charge": -1.01, "hydrogen_bonds_accepted": 1}, {"atoms": "Si2–N4", "group": "NH₃", "length_ang": 2.001, "bond_order": 0.4, "charge": -0.76, "hydrogen_bonds_accepted": 0}, {"atoms": "Si2–F7", "group": "F", "length_ang": 1.712, "bond_order": 0.5, "charge": -0.65, "hydrogen_bonds_accepted": 0}, {"atoms": "Si2–O9", "group": "OH", "length_ang": 1.683, "bond_order": 0.69, "charge": -0.93, "hydrogen_bonds_accepted": 0}]}], "other_minima": [{"point": "intermediate 3", "what": "an adduct", "molecules": "Si₂CH₁₄N₃O⁺ + F⁻ + 2 H₂O", "free_energy_at_25_C_kJ_per_mol": {"ωB97M-V": -52.3, "PBE0-D3(BJ)": -54.8, "r²SCAN-D4": -61.4, "LC-ωPBE-D3(BJ)": -58.9, "ωB97M-V in C-PCM": -40.0}, "energy_without_thermal_terms_by_ωB97M-V_kJ_per_mol": -137.0, "centre": "Si2", "centre's_charge": 1.67, "centre's_neighbours": [{"atoms": "Si2–C5", "group": "CH₂(Si), which leaves", "length_ang": 1.88, "bond_order": 0.76, "charge": -1.11}, {"atoms": "Si2–N1", "group": "NH₃", "length_ang": 2.008, "bond_order": 0.41, "charge": -0.76, "hydrogen_bonds_accepted": 0, "angle_from_the_leaving_atom": 92}, {"atoms": "Si2–N3", "group": "NH₃", "length_ang": 1.983, "bond_order": 0.45, "charge": -0.77, "hydrogen_bonds_accepted": 0, "angle_from_the_leaving_atom": 93}, {"atoms": "Si2–N4", "group": "NH₂", "length_ang": 1.738, "bond_order": 0.8, "charge": -1.01, "hydrogen_bonds_accepted": 1, "angle_from_the_leaving_atom": 122}, {"atoms": "Si2–O8", "group": "OH", "length_ang": 1.663, "bond_order": 0.74, "charge": -0.93, "hydrogen_bonds_accepted": 0, "angle_from_the_leaving_atom": 117}]}], "net_reaction": {"about": "That bond's reaction with the neutral reagent, between separate molecules in the continuum with no explicit water, each at 1 mol/L but for water, which is pure. Against eight measured equilibria, ωB97M-V's net reactions are 28 kJ/mol (109%) too favourable for the four in which HF replaces a borate's OH, and 6 (47%) off on average for the rest. Against the NBS tables (Wagman et al., J. Phys. Chem. Ref. Data 11, Suppl. 2, 1982), ωB97M-V in SMD hydrates a lone HF 14 kJ/mol (43%) too weakly, and a water 4 kJ/mol (16%) too strongly, which by itself makes the side with HF too high.", "smiles": "F + N[Si](N)(N)C[SiH3] >> C[SiH3] + N[Si](N)(N)F", "free_energy_at_25_C_kJ_per_mol": {"ωB97M-V": -148.0, "PBE0-D3(BJ)": -139.4, "r²SCAN-D4": -152.6, "LC-ωPBE-D3(BJ)": -141.3, "CCSD(T)": -145.9, "ωB97M-V in C-PCM": -149.8}, "energy_without_thermal_terms_by_ωB97M-V_kJ_per_mol": -137.7}, "other_saddles_or_held_points": {"about": "These are the structures' own B3LYP-D4 energies, with no thermal terms, above the reactants' complex. None is on the paths above.", "list": [{"between": ["the reactants' complex", "intermediate 3"], "is_a_saddle": true, "energy_kJ_per_mol": 88.7, "changing_bonds_ang": ["N–H 1.08", "Si–O 2.71", "O–H 1.62"]}, {"between": ["intermediate 1", "an adduct"], "is_a_saddle": true, "energy_kJ_per_mol": 92.6, "changing_bonds_ang": ["Si–O 2.75", "N–H 1.10", "N–H 1.07", "O–H 1.55", "O–H 1.63"]}, {"between": ["the products' complex", "an adduct"], "is_a_saddle": true, "energy_kJ_per_mol": 126.0, "changing_bonds_ang": ["Si–C 2.99", "C–H 2.09", "O–H 1.03", "O–H 1.53"]}]}, "starts_in_the_search": 8237, "series": ["Si(NH₂)₃ bound to SiH₃ through a bridge, in which what changes is the bridge", "Si(NH₂)₃–CH₂SiH₃ with each etchant"], "structures_ang": {"the separate cluster": ["N -0.856 1.865 0.237", "Si 0.164 0.522 0.582", "N 0.233 0.484 2.309", "N 1.589 0.833 -0.347", "C -0.424 -1.177 0.057", "Si -0.552 -1.475 -1.781", "H -0.961 2.188 -0.722", "H -1.723 1.988 0.754", "H 0.598 -0.347 2.770", "H 0.529 1.319 2.814", "H 2.253 0.076 -0.503", "H 2.091 1.709 -0.211", "H 0.251 -1.943 0.482", "H -1.416 -1.349 0.510", "H -1.287 -2.736 -2.080", "H -1.280 -0.370 -2.463", "H 0.791 -1.588 -2.408"], "the reactants' complex": ["N 1.502 0.697 -1.553", "Si 0.799 0.153 -0.083", "N -0.096 1.420 0.589", "N -0.308 -1.185 -0.678", "C 1.875 -0.641 1.193", "Si 3.152 0.458 2.017", "F -2.329 -0.200 -2.079", "O -3.714 -0.194 0.093", "O -0.810 1.704 -3.091", "O -2.007 -1.751 1.561", "H 2.131 1.498 -1.495", "H 1.905 0.002 -2.184", "H -0.344 1.438 1.576", "H -0.711 2.007 0.031", "H -0.815 -1.611 0.126", "H -1.073 -0.818 -1.322", "H 1.233 -1.073 1.982", "H 2.402 -1.485 0.714", "H 3.981 1.158 1.000", "H 4.057 -0.347 2.878", "H 2.494 1.484 2.865", "H -2.419 -2.619 1.685", "H -3.767 0.718 0.415", "H 0.185 -1.941 -1.169", "H -1.451 1.024 -2.758", "H 0.026 1.449 -2.643", "H -3.205 -0.143 -0.770", "H -2.693 -1.201 1.101"], "saddle 1": ["N -0.497 0.297 1.109", "Si -0.225 0.728 -0.542", "N -1.353 1.354 -1.642", "N 0.770 -0.635 -1.353", "C 1.100 2.055 -0.439", "Si 2.584 1.749 0.656", "F -1.676 -1.084 -0.768", "O 1.171 -1.833 1.956", "O -4.061 -0.567 0.135", "O -0.698 -3.285 0.350", "H -0.358 1.048 1.785", "H -1.357 -0.205 1.322", "H -2.209 0.879 -1.905", "H -1.294 2.315 -1.967", "H 1.453 -0.278 -2.031", "H 1.291 -1.206 -0.675", "H 1.468 2.258 -1.461", "H 0.621 2.989 -0.093", "H 2.202 1.751 2.092", "H 3.625 2.793 0.461", "H 3.208 0.431 0.356", "H -1.104 -2.488 -0.073", "H 0.657 -1.027 1.686", "H 2.053 -1.705 1.575", "H -4.357 -1.363 0.599", "H -3.153 -0.791 -0.205", "H 0.133 -1.274 -1.842", "H 0.009 -2.907 0.913"], "intermediate 1": ["N 1.565 0.327 1.302", "Si 0.224 0.485 -0.242", "N 1.183 -0.737 -1.060", "N -1.008 0.023 0.916", "C 0.659 2.301 -0.476", "Si -0.422 3.477 0.490", "F -0.965 0.461 -1.514", "O 0.988 -3.371 -0.138", "O -1.596 -2.747 0.695", "O -2.371 -1.924 -1.902", "H 1.569 -0.612 1.713", "H 1.371 0.979 2.068", "H 1.044 -2.433 -0.482", "H 2.196 -0.682 -0.950", "H -1.377 -1.789 0.843", "H -0.860 0.193 1.908", "H 0.551 2.554 -1.544", "H 1.708 2.501 -0.201", "H -0.292 3.242 1.954", "H -0.058 4.898 0.234", "H -1.856 3.312 0.131", "H 2.526 0.518 1.004", "H 1.019 -3.930 -0.929", "H -1.959 0.296 0.671", "H -0.724 -3.130 0.447", "H 0.978 -0.835 -2.054", "H -2.176 -2.316 -1.022", "H -1.917 -1.060 -1.862"], "saddle 2": ["N 0.306 0.218 1.675", "Si -0.408 -0.038 -0.133", "N 1.079 -0.896 -0.554", "N -2.151 0.020 0.657", "C -0.204 1.770 -0.623", "Si -0.539 2.182 -2.410", "F -1.212 -0.632 -1.514", "O 3.111 0.813 -1.423", "O -1.116 -2.354 0.898", "O 0.325 -2.414 2.957", "H 0.347 -0.657 2.235", "H -0.201 0.913 2.231", "H 2.378 0.203 -1.118", "H 0.963 -1.552 -1.326", "H -2.300 -0.978 0.905", "H -2.273 0.604 1.489", "H 0.827 2.088 -0.393", "H -0.865 2.404 -0.006", "H -1.975 2.010 -2.756", "H -0.193 3.601 -2.707", "H 0.261 1.341 -3.340", "H 1.268 0.565 1.607", "H 3.866 0.229 -1.581", "H -2.861 0.302 -0.024", "H -0.894 -2.993 0.208", "H 1.546 -1.403 0.198", "H -0.251 -2.494 2.084", "H 1.164 -2.854 2.762"], "intermediate 2": ["N 1.192 0.173 0.993", "Si 0.146 -0.290 -0.431", "N 1.703 -0.560 -1.666", "N -1.554 -0.119 0.609", "C -0.050 1.547 -1.042", "Si -1.191 1.852 -2.474", "F -0.850 -0.905 -1.751", "O -0.036 0.232 3.397", "O 0.293 -1.976 0.106", "O -0.205 -2.535 2.740", "H 0.646 0.440 4.052", "H 1.686 1.055 0.861", "H 2.441 0.134 -1.520", "H 1.425 -0.499 -2.649", "H -1.709 -0.915 1.233", "H -1.570 0.721 1.193", "H 0.939 1.955 -1.317", "H -0.394 2.175 -0.200", "H -2.583 1.389 -2.211", "H -1.310 3.310 -2.791", "H -0.726 1.208 -3.733", "H 1.900 -0.529 1.217", "H 0.440 0.272 2.492", "H -2.365 -0.066 -0.012", "H -0.212 -2.575 -0.461", "H 2.128 -1.481 -1.533", "H -0.178 -1.630 3.118", "H -0.007 -2.382 1.781"], "saddle 3": ["N 0.803 -0.783 0.160", "Si 0.216 0.568 -0.800", "N -0.382 1.432 0.841", "N 0.893 -0.322 -2.411", "C -2.053 -1.123 -1.105", "Si -2.941 -1.225 0.470", "F 1.474 1.641 -0.890", "O 1.906 1.745 2.681", "O -0.953 1.367 -1.705", "O 3.267 -0.213 1.302", "H 0.877 -1.678 -0.323", "H 2.478 1.061 2.254", "H 0.370 1.516 1.552", "H -0.714 2.379 0.642", "H 1.826 -0.736 -2.304", "H 0.946 0.338 -3.192", "H -1.369 -1.971 -1.277", "H -2.761 -1.070 -1.955", "H -3.737 -2.452 0.851", "H -3.938 -0.113 0.602", "H -2.021 -1.061 1.648", "H 0.296 -0.965 1.026", "H 1.783 1.437 3.591", "H 0.260 -1.073 -2.706", "H -1.650 0.647 -1.679", "H -1.162 0.939 1.288", "H 2.424 -0.439 0.807", "H 3.863 0.155 0.632"], "the products' complex": ["N -2.330 -0.803 0.219", "Si -1.673 0.351 1.362", "N -0.562 1.588 0.842", "N -0.118 -0.884 1.601", "C 2.353 -1.068 -1.176", "Si 3.261 0.491 -0.686", "F -3.012 1.400 1.166", "O -0.226 1.754 -1.992", "O -1.949 0.115 3.005", "O -1.387 -0.765 -2.424", "H -3.326 -0.693 0.030", "H -1.691 -0.772 -1.472", "H -0.332 1.701 -1.009", "H 0.416 1.540 1.123", "H 0.580 -0.507 2.249", "H -0.406 -1.789 1.987", "H 2.370 -1.800 -0.352", "H 2.820 -1.532 -2.059", "H 2.625 1.131 0.497", "H 3.272 1.482 -1.794", "H 4.675 0.191 -0.332", "H -2.143 -1.792 0.383", "H -0.581 0.889 -2.291", "H 0.372 -1.082 0.723", "H -2.713 0.604 3.343", "H -0.893 2.545 0.947", "H 1.302 -0.842 -1.420", "H -0.707 -1.454 -2.471"], "intermediate 3": ["N 2.245 -0.316 -1.023", "Si 0.391 -0.457 -0.268", "N -1.479 -0.475 0.394", "N -0.187 -0.877 -1.852", "C 0.935 -1.755 0.978", "Si 1.525 -1.054 2.610", "F -3.025 1.581 -0.652", "O 0.594 1.133 0.176", "O -1.458 2.763 0.967", "O -1.508 1.564 -2.801", "H 2.599 -1.195 -1.413", "H 2.918 -0.020 -0.310", "H -1.523 -0.289 1.401", "H -1.923 -1.388 0.258", "H 0.464 -1.216 -2.558", "H -1.068 -1.380 -1.942", "H 0.103 -2.445 1.195", "H 1.754 -2.369 0.566", "H 2.715 -0.184 2.419", "H 0.460 -0.242 3.256", "H 1.905 -2.136 3.558", "H -2.123 1.621 -2.023", "H -0.159 1.686 0.498", "H -2.098 0.238 -0.055", "H -2.137 2.395 0.321", "H -1.254 3.656 0.650", "H -0.962 0.776 -2.584", "H 2.297 0.385 -1.769"]}, "run_times": ["search by a learned potential (OrbMol-v2) plus a model of solvation (28 atoms): 825 s on 32 vCPUs (AMD EPYC).", "convergence of saddles, with the descents to their ends, by B3LYP-D4 in C-PCM water, in PySCF, 8 runs (28 atoms): 558 to 1,116 s each on 8 vCPUs (AMD EPYC, Intel Xeon).", "relaxation of the lowest candidates by B3LYP-D4 in C-PCM water, in PySCF, 5 runs (28 atoms): 356 to 660 s each on 8 vCPUs (AMD EPYC, Intel Xeon).", "vibrations by B3LYP-D4 in C-PCM water, in PySCF, 9 runs (17 to 28 atoms): 126 to 1,037 s each on 16 vCPUs (AMD EPYC, Intel Xeon).", "def2-TZVPD single points in PySCF, in four functionals in SMD water, and in ωB97M-V also in C-PCM and a vacuum, 16 runs (2 to 28 atoms): 11 to 842 s each on 4 vCPUs (AMD EPYC).", "search by a learned potential (OrbMol-v2) plus a model of solvation, 3 runs (11 to 17 atoms): 122 to 238 s each on 16 vCPUs (AMD EPYC).", "relaxation of the lowest candidates by B3LYP-D4 in C-PCM water, in PySCF, 5 runs (2 to 17 atoms): 12 to 254 s each on 4 vCPUs (AMD EPYC, Intel Xeon).", "vibrations by B3LYP-D4 in C-PCM water, in PySCF, 4 runs (2 to 11 atoms): 7 to 154 s each on 4 vCPUs (AMD EPYC, Intel Xeon).", "search by a learned potential (OrbMol-v2) plus a model of solvation, 2 runs (2 to 8 atoms): 11 to 21 s each on 4 vCPUs (AMD EPYC, Intel Xeon)."]}